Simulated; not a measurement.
{"series": "A molecule breaks one of a surface atom's bonds (the etchant: I₂; the proton's relay: none; the surface: Si(111), with one H on each top Si atom; the site: 1; the atom's end groups at first: I; the kind of bond: one to the solid; the earlier steps' gas: HI)", "what_changes": "the number of earlier steps on that atom", "about": "These values are gathered from the members' own records, and the series may have further members that aren't given here. A pair of members is compared in the methods that have both. The methods disagree on it if two put it in opposite orders, each by more than any stated margin, and it's otherwise too close to tell if one is within that margin. Signs are counted likewise. A percentage is null where the mean size is within the margin. Agreement between methods doesn't show that they're right.", "quantities": [{"quantity": "the adsorption energy, in eV", "methods_and_checks": [{"for": ["0, (*Si)₃SiI, bond to *Si (a back bond)", "2, (*Si)SiI₃, bond to *Si (a back bond)"], "about": "Plane-wave PAW DFT on slabs in VASP 6.6.1, with no zero-point terms. A learned potential proposed the structures, r²SCAN+rVV10 converged them, and any other method is a single point on those. Where 17 saddles from the same search were set against experiments, mostly for small molecules on silicon and metals, r²SCAN+rVV10's energy from the gas was off by 0.38 eV on average (70% of their mean size), and too low in 16. Against seven measured activation energies of eliminations from silanes, halodisilanes and germanes in the gas, r²SCAN+rVV10 with zero-point terms was off by 0.18 eV on average (8%), and missed our mark on the changes between like reactions (0.28 eV off, or about 100% of their mean size). On those molecules ωB97M-V (7%) and CCSD(T) (5%) met our marks. The highest step of one atom's removal didn't predict the measured activation energies of eight whole etches of Si and SiO₂, and missed our mark. Three of those, all by halogens or their atoms, had a stage for which no path to a stable product was found, and the other five were off by 0.8 eV on average (about 80%). These checks, and any counts of repeated searches, are from calculations in our DFT code, another code. The quickest 26 of 28 steps that were searched afresh in both codes had the same sort of outcome, though in one a search found only a part of the path. Their r²SCAN+rVV10 barriers and other energies differed by a mean 0.018 eV (under 2%), and by at most 0.05 eV but for two reaction energies (0.13 and 0.28 eV), whose searches probably found different products. The other 2 weren't compared. RPBE has no dispersion term, so can put a state that dispersion binds, as it does a large adsorbed molecule, far too high. The methods' agreement is therefore also counted without it."}, {"for": ["1, (*Si)₂SiI₂, bond to *Si (a back bond)"], "about": "Plane-wave PAW DFT on slabs in VASP 6.6.1, with no zero-point terms. A learned potential proposed the structures, r²SCAN+rVV10 converged them, and any other method is a single point on those. Where 17 saddles from the same search were set against experiments, mostly for small molecules on silicon and metals, r²SCAN+rVV10's energy from the gas was off by 0.38 eV on average (70% of their mean size), and too low in 16. Against seven measured activation energies of eliminations from silanes, halodisilanes and germanes in the gas, r²SCAN+rVV10 with zero-point terms was off by 0.18 eV on average (8%), and missed our mark on the changes between like reactions (0.28 eV off, or about 100% of their mean size). On those molecules ωB97M-V (7%) and CCSD(T) (5%) met our marks. The highest step of one atom's removal didn't predict the measured activation energies of eight whole etches of Si and SiO₂, and missed our mark. Three of those, all by halogens or their atoms, had a stage for which no path to a stable product was found, and the other five were off by 0.8 eV on average (about 80%). These checks, and any counts of repeated searches, are from calculations in our DFT code, another code. The quickest 26 of 28 steps that were searched afresh in both codes had the same sort of outcome, though in one a search found only a part of the path. Their r²SCAN+rVV10 barriers and other energies differed by a mean 0.018 eV (under 2%), and by at most 0.05 eV but for two reaction energies (0.13 and 0.28 eV), whose searches probably found different products. The other 2 weren't compared. RPBE has no dispersion term, so can put a state that dispersion binds, as it does a large adsorbed molecule, far too high. The methods' agreement is therefore also counted without it. A value “on a cluster” is a hybrid's on the slab, corrected to the named method on a cluster that is cut from it, and so isn't independent of that hybrid's."}], "members": [{"member": "0, (*Si)₃SiI, bond to *Si (a back bond)", "note": "Its own record lists a doubt. A search for the etchant's first reaction there has a record of its own. In its product one of the etchant's halogens bridges two atoms.", "r²SCAN+rVV10": -0.36, "HSE06-D3(BJ)": -0.49, "rev-vdW-DF2": -0.42, "RPBE": 0.0}, {"member": "1, (*Si)₂SiI₂, bond to *Si (a back bond)", "note": "Its own record lists a doubt. In its product one of the etchant's halogens bridges two atoms.", "r²SCAN+rVV10": -0.56, "HSE06-D3(BJ)": -0.72, "rev-vdW-DF2": -0.64, "RPBE": 0.03, "ωB97M-V on a cluster": -0.52}, {"member": "2, (*Si)SiI₃, bond to *Si (a back bond)", "note": "Its own record lists a doubt. Earlier steps left its group in a pit, and the value includes the relief of any strain there.", "r²SCAN+rVV10": -0.53, "HSE06-D3(BJ)": -0.71, "rev-vdW-DF2": -0.62, "RPBE": 0.04}], "agreement": {"margin": 0.03, "all methods but RPBE and ωB97M-V on a cluster": {"on_each_member's_sign": {"agree": 3, "disagree": 0}, "on_each_pair's_order": {"agree": 2, "disagree": 0, "too_close_to_tell": 1}}, "all methods": {"on_each_member's_sign": {"agree": 0, "disagree": 1, "too_close_to_tell": 2}, "on_each_pair's_order": {"agree": 0, "disagree": 1, "too_close_to_tell": 2}}, "HSE06-D3(BJ) against r²SCAN+rVV10": {"on_each_member's_sign": {"agree": 3, "disagree": 0}, "on_each_pair's_order": {"agree": 2, "disagree": 0, "too_close_to_tell": 1}, "mean_difference": -0.157, "mean_absolute_difference_as_percent_of_the_mean_size": 32.4, "mean_absolute_difference_in_changes_between_members_as_percent_of_their_mean_size": 25.0}, "rev-vdW-DF2 against r²SCAN+rVV10": {"on_each_member's_sign": {"agree": 3, "disagree": 0}, "on_each_pair's_order": {"agree": 2, "disagree": 0, "too_close_to_tell": 1}, "mean_difference": -0.0767, "mean_absolute_difference_as_percent_of_the_mean_size": 15.9, "mean_absolute_difference_in_changes_between_members_as_percent_of_their_mean_size": 15.0}, "RPBE against r²SCAN+rVV10": {"on_each_member's_sign": {"agree": 0, "disagree": 1, "too_close_to_tell": 2}, "on_each_pair's_order": {"agree": 0, "disagree": 1, "too_close_to_tell": 2}, "mean_difference": 0.507, "mean_absolute_difference_as_percent_of_the_mean_size": 104.8, "mean_absolute_difference_in_changes_between_members_as_percent_of_their_mean_size": 115.0}}}, {"quantity": "the reaction energy, in eV", "methods_and_checks": [{"for": ["0, (*Si)₃SiI, bond to *Si (a back bond)", "2, (*Si)SiI₃, bond to *Si (a back bond)"], "about": "Plane-wave PAW DFT on slabs in VASP 6.6.1, with no zero-point terms. A learned potential proposed the structures, r²SCAN+rVV10 converged them, and any other method is a single point on those. Where 17 saddles from the same search were set against experiments, mostly for small molecules on silicon and metals, r²SCAN+rVV10's energy from the gas was off by 0.38 eV on average (70% of their mean size), and too low in 16. Against seven measured activation energies of eliminations from silanes, halodisilanes and germanes in the gas, r²SCAN+rVV10 with zero-point terms was off by 0.18 eV on average (8%), and missed our mark on the changes between like reactions (0.28 eV off, or about 100% of their mean size). On those molecules ωB97M-V (7%) and CCSD(T) (5%) met our marks. The highest step of one atom's removal didn't predict the measured activation energies of eight whole etches of Si and SiO₂, and missed our mark. Three of those, all by halogens or their atoms, had a stage for which no path to a stable product was found, and the other five were off by 0.8 eV on average (about 80%). These checks, and any counts of repeated searches, are from calculations in our DFT code, another code. The quickest 26 of 28 steps that were searched afresh in both codes had the same sort of outcome, though in one a search found only a part of the path. Their r²SCAN+rVV10 barriers and other energies differed by a mean 0.018 eV (under 2%), and by at most 0.05 eV but for two reaction energies (0.13 and 0.28 eV), whose searches probably found different products. The other 2 weren't compared. RPBE has no dispersion term, so can put a state that dispersion binds, as it does a large adsorbed molecule, far too high. The methods' agreement is therefore also counted without it."}, {"for": ["1, (*Si)₂SiI₂, bond to *Si (a back bond)"], "about": "Plane-wave PAW DFT on slabs in VASP 6.6.1, with no zero-point terms. A learned potential proposed the structures, r²SCAN+rVV10 converged them, and any other method is a single point on those. Where 17 saddles from the same search were set against experiments, mostly for small molecules on silicon and metals, r²SCAN+rVV10's energy from the gas was off by 0.38 eV on average (70% of their mean size), and too low in 16. Against seven measured activation energies of eliminations from silanes, halodisilanes and germanes in the gas, r²SCAN+rVV10 with zero-point terms was off by 0.18 eV on average (8%), and missed our mark on the changes between like reactions (0.28 eV off, or about 100% of their mean size). On those molecules ωB97M-V (7%) and CCSD(T) (5%) met our marks. The highest step of one atom's removal didn't predict the measured activation energies of eight whole etches of Si and SiO₂, and missed our mark. Three of those, all by halogens or their atoms, had a stage for which no path to a stable product was found, and the other five were off by 0.8 eV on average (about 80%). These checks, and any counts of repeated searches, are from calculations in our DFT code, another code. The quickest 26 of 28 steps that were searched afresh in both codes had the same sort of outcome, though in one a search found only a part of the path. Their r²SCAN+rVV10 barriers and other energies differed by a mean 0.018 eV (under 2%), and by at most 0.05 eV but for two reaction energies (0.13 and 0.28 eV), whose searches probably found different products. The other 2 weren't compared. RPBE has no dispersion term, so can put a state that dispersion binds, as it does a large adsorbed molecule, far too high. The methods' agreement is therefore also counted without it. A value “on a cluster” is a hybrid's on the slab, corrected to the named method on a cluster that is cut from it, and so isn't independent of that hybrid's."}], "members": [{"member": "0, (*Si)₃SiI, bond to *Si (a back bond)", "note": "Other bonds changed too, so its value isn't this step's. A search for the etchant's first reaction there has a record of its own. In its product one of the etchant's halogens bridges two atoms."}, {"member": "1, (*Si)₂SiI₂, bond to *Si (a back bond)", "note": "Its own record lists a doubt. It's to the lowest product found.", "r²SCAN+rVV10": 0.18, "HSE06-D3(BJ)": 0.0, "rev-vdW-DF2": 0.08, "RPBE": 1.0}, {"member": "2, (*Si)SiI₃, bond to *Si (a back bond)", "note": "Its own record lists a doubt. Earlier steps left its group in a pit, and the value includes the relief of any strain there.", "r²SCAN+rVV10": -1.69, "HSE06-D3(BJ)": -1.38, "rev-vdW-DF2": -1.41, "RPBE": -2.13}], "agreement": {"margin": 0.03, "all methods but RPBE": {"on_each_member's_sign": {"agree": 1, "disagree": 0, "too_close_to_tell": 1}, "on_each_pair's_order": {"agree": 1, "disagree": 0}}, "all methods": {"on_each_member's_sign": {"agree": 1, "disagree": 0, "too_close_to_tell": 1}, "on_each_pair's_order": {"agree": 1, "disagree": 0}}, "HSE06-D3(BJ) against r²SCAN+rVV10": {"on_each_member's_sign": {"agree": 1, "disagree": 0, "too_close_to_tell": 1}, "on_each_pair's_order": {"agree": 1, "disagree": 0}, "mean_difference": 0.065, "mean_absolute_difference_as_percent_of_the_mean_size": 26.2, "mean_absolute_difference_in_changes_between_members_as_percent_of_their_mean_size": 26.2}, "rev-vdW-DF2 against r²SCAN+rVV10": {"on_each_member's_sign": {"agree": 2, "disagree": 0}, "on_each_pair's_order": {"agree": 1, "disagree": 0}, "mean_difference": 0.09, "mean_absolute_difference_as_percent_of_the_mean_size": 20.3, "mean_absolute_difference_in_changes_between_members_as_percent_of_their_mean_size": 20.3}, "RPBE against r²SCAN+rVV10": {"on_each_member's_sign": {"agree": 2, "disagree": 0}, "on_each_pair's_order": {"agree": 1, "disagree": 0}, "mean_difference": 0.19, "mean_absolute_difference_as_percent_of_the_mean_size": 67.4, "mean_absolute_difference_in_changes_between_members_as_percent_of_their_mean_size": 67.4}}}]}